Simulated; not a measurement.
{"material": "amorphous SiO₂/largely crystalline HfO₂ with an oxide layer of 50% Ge and 50% Pm", "family": "dipole layers between amorphous silica and largely crystalline hafnia", "design": {"dopant": "Pm", "codopant": "Ge", "share": 50}, "added_cations_1e14_per_cm2": {"Ge": 3.63, "Pm": 3.63}, "method": "Learned potentials made this structure. NEP89 quenched the two films, and PET-MAD relaxed them, and then, with every mass set to 25 u, melted the middle of the stack at 5000 K, held it at 3200 K for 4.5 ps, cooled it to 1400 K in 9 ps and then to 100 K, and relaxed it. r²SCAN in our DFT code at 500 eV (PAW, Γ point, dipole correction) then relaxed it for up to 12 steps, towards 0.12 eV/Å. Atoms tagged 0 stayed where the potentials put them, and those tagged 2 moved as one body. The undoped stacks' and crystalline oxides' values were calculated beforehand in our DFT code, with the same PAW files. A threshold shift is the vacuum step of a blank, which is the same stack with a layer of HfO₂, less this stack's. The learned potential is poor for open 4f shells, so it melted La in place of Pm, and only the DFT relaxation tells the two apart. There Pm is trivalent, with its 4f electrons held in the core, so their levels are left out of the gap.", "check_against_measurements": "This method missed its check: for six elements, differences between mean shifts were 0.32 V off, where 0.25 was allowed and predicting no change gives 0.44. That supports a large change's direction, and not its size. The other quantities are unchecked. No measured shift was compared for Ge. No measured shift was compared for Pm.", "limits": "There is no silicon channel, gate metal or fixed charge, and the layer was put at the interface by hand. The potentials have no explicit long-range electrostatics. PET-MAD's energies favour large dipoles more than r²SCAN's do, so it probably exaggerates differences between layers. The slab's free faces can set its gap. The melt's height is fixed by an assumed volume for each oxide, which the added thickness mostly repeats.", "note": "This is one small glass. Its step scatters from glass to glass by 0.6 to 1.2 V, depending on the layer, so only the mean of many is a prediction. A state's shares are as our DFT code divides it among the atoms, and another division would give other shares.", "caution": "Some of these results are doubtful; see the notes after them.", "zero_of_the_shifts": "The blank only adds HfO₂ to HfO₂, which should shift nothing, yet its vacuum step lies 0.26 ± 0.05 V from that of the stack with no layer, for an unknown cause. So the zero of these shifts is unsure by about that much, and those from the blank were mostly more negative than the measured ones. This layer's mean shift is negative from the blank and positive from the stack with no layer, so the calculation doesn't show which way it moves a threshold.", "threshold_shift_of_all_cells_V": {"mean": -0.233, "standard_error": 0.072, "cells": 126, "mean_from_the_stack_with_no_layer": 0.036}, "r2SCAN": {"vacuum_step_hafnia_less_silica_eV": -1.596, "slab_gap_eV": 4.052, "highest_filled_state_shares": {"O": 0.95, "Si": 0.0, "Hf": 0.05, "Ge": 0.0, "Pm": 0.0}, "lowest_empty_state_shares": {"O": 0.52, "Si": 0.0, "Hf": 0.21, "Ge": 0.15, "Pm": 0.11}, "threshold_shift_V": -0.048, "largest_force_left_eV_per_angstrom": 0.078, "dopants": {"Ge": {"effective_coordination_number": 4.06, "oxygen_bond_angstrom": 1.78, "share_of_its_oxygens_on_Si": 0.0, "share_of_its_oxygens_on_Hf": 0.88}, "Pm": {"effective_coordination_number": 5.37, "oxygen_bond_angstrom": 2.389, "share_of_its_oxygens_on_Si": 0.25, "share_of_its_oxygens_on_Hf": 0.7}}, "Si_O_Si_bridges": 45, "oxygens_on_one_Si": 6, "O_O_bonds": 0}, "structure_from_the_learned_potentials": {"cell_angstrom": [10.5, 10.5, 29.0], "elements": "O Si Si O O Si Si O O Si O O Si O O O O O Si O O O O O O O O O Si O O Si O O O Si Si O O O Si O O O Si O O Si O O Si Si Si O Si O O O O Si O O Si Si Si O Si Si O O O O O O Hf O Hf Hf O O O O Hf Hf O Hf O O O O O O Hf Hf O O Hf Hf O O Hf O O Hf Hf O O O O Hf Hf O O Hf O O Hf O O O O O Hf O O Hf O Hf O Hf O O O O Hf O O O Hf O O O O Hf O Ge O O O O O O Pm Pm Ge O Pm Pm O Ge O O Ge O O O", "tags": "0111010000010110100011110101010100000000111101111010001110010101110110011122112221212211122212112211221222211112112111221212121112222212112211211111111111111111111111", "positions_angstrom": [[0.079, 10.281, 7.512], [5.892, 4.027, 12.572], [6.962, 5.791, 10.492], [0.844, 3.495, 9.643], [1.404, 2.57, 7.308], [6.954, 3.391, 8.907], [5.028, 10.358, 6.876], [2.867, 2.865, 5.198], [10.083, 4.404, 7.532], [9.795, 4.608, 5.92], [2.537, 8.238, 8.28], [9.859, 3.245, 12.012], [1.362, 2.436, 5.686], [8.969, 8.728, 11.296], [4.56, 0.664, 10.902], [9.0, 10.304, 5.353], [8.409, 5.293, 11.048], [5.268, 10.115, 8.455], [1.043, 3.939, 8.108], [8.203, 4.44, 5.569], [8.551, 9.112, 8.791], [4.365, 8.673, 10.597], [1.795, 2.192, 12.065], [9.755, 0.544, 10.041], [4.459, 1.349, 6.573], [0.816, 5.969, 16.156], [0.972, 0.906, 5.296], [0.723, 8.99, 9.988], [0.024, 10.211, 5.874], [2.326, 4.592, 11.405], [4.045, 9.175, 6.343], [4.591, 2.254, 10.559], [6.815, 3.069, 7.352], [0.403, 8.743, 5.353], [2.076, 5.134, 7.713], [9.358, 0.05, 8.564], [3.682, 5.298, 7.935], [0.218, 3.483, 5.16], [10.279, 6.094, 5.47], [7.656, 1.917, 5.233], [3.768, 8.353, 12.096], [0.135, 10.27, 12.427], [5.872, 5.38, 11.646], [3.202, 2.638, 9.879], [0.621, 7.326, 6.093], [3.852, 5.578, 9.531], [4.756, 2.925, 12.041], [5.212, 9.921, 10.052], [6.733, 9.856, 10.569], [2.228, 7.192, 5.883], [10.21, 9.76, 11.003], [4.264, 2.882, 6.044], [7.805, 0.562, 6.098], [8.265, 0.832, 7.643], [8.541, 3.672, 11.266], [5.797, 2.496, 9.576], [6.634, 4.968, 9.128], [6.435, 10.212, 6.094], [4.238, 3.925, 7.301], [2.732, 5.942, 10.674], [4.31, 6.599, 7.181], [1.418, 6.56, 9.956], [3.308, 7.849, 6.891], [1.945, 3.15, 10.796], [1.142, 7.813, 8.967], [8.293, 3.042, 9.764], [7.058, 3.302, 5.781], [7.815, 8.716, 10.178], [3.242, 6.841, 11.915], [5.545, 3.432, 5.164], [0.199, 7.421, 7.678], [7.288, 3.26, 12.245], [1.721, 4.478, 13.947], [6.684, 4.287, 18.082], [4.22, 3.801, 22.315], [0.338, 3.804, 23.789], [0.16, 8.976, 19.648], [3.629, 9.109, 19.064], [5.635, 5.556, 21.832], [3.105, 5.551, 22.027], [2.779, 0.3, 23.837], [1.182, 7.243, 19.048], [6.883, 2.05, 23.415], [2.284, 6.336, 17.58], [8.357, 5.551, 22.027], [6.884, 9.05, 23.415], [5.393, 2.039, 17.666], [0.386, 0.636, 17.593], [5.484, 9.572, 17.903], [8.029, 7.3, 23.839], [5.588, 3.804, 23.787], [5.632, 2.054, 21.829], [10.354, 5.648, 19.665], [1.634, 9.049, 23.416], [2.056, 2.215, 19.358], [6.784, 6.754, 19.054], [1.634, 5.55, 23.417], [4.221, 7.301, 22.316], [1.137, 7.482, 13.832], [3.883, 1.763, 15.572], [1.634, 2.05, 23.415], [0.338, 0.304, 23.788], [1.746, 3.127, 16.481], [9.471, 3.801, 22.315], [9.47, 7.303, 22.315], [0.337, 7.306, 23.791], [0.383, 2.055, 21.831], [2.619, 9.941, 15.188], [7.276, 1.174, 19.506], [0.003, 4.108, 16.736], [5.197, 5.611, 19.616], [3.106, 9.05, 22.027], [4.469, 3.768, 20.153], [1.006, 9.48, 14.016], [8.029, 0.3, 23.838], [4.019, 5.393, 17.998], [7.516, 2.27, 18.018], [1.183, 4.786, 18.487], [2.779, 7.298, 23.839], [3.106, 2.053, 22.026], [9.43, 7.394, 20.253], [8.356, 9.052, 22.027], [0.508, 2.936, 13.57], [2.78, 3.8, 23.84], [10.074, 9.491, 15.46], [9.47, 0.302, 22.314], [8.029, 0.784, 16.761], [3.964, 1.961, 19.406], [1.906, 9.792, 19.575], [4.219, 0.302, 22.314], [5.587, 0.305, 23.788], [0.385, 5.556, 21.832], [8.356, 2.052, 22.025], [5.587, 7.304, 23.79], [1.944, 1.134, 16.29], [0.384, 9.054, 21.831], [0.965, 1.228, 14.528], [9.16, 9.105, 18.173], [6.884, 5.55, 23.416], [5.634, 9.054, 21.832], [9.748, 3.582, 15.046], [4.436, 0.222, 20.193], [8.03, 3.8, 23.839], [0.139, 2.018, 19.588], [9.769, 3.781, 20.253], [9.467, 10.272, 16.865], [5.572, 4.272, 14.107], [2.639, 9.452, 12.504], [9.754, 0.289, 20.202], [9.177, 5.57, 17.896], [3.387, 0.49, 17.761], [3.252, 8.089, 17.398], [4.425, 4.011, 15.97], [4.074, 0.541, 13.512], [4.927, 0.505, 16.792], [5.521, 10.278, 15.332], [5.009, 7.956, 15.598], [7.127, 9.423, 19.631], [9.493, 2.794, 17.989], [1.708, 6.07, 14.587], [3.263, 6.171, 15.487], [6.997, 7.337, 10.113], [7.456, 5.861, 17.663], [6.715, 6.485, 16.244], [4.845, 8.551, 13.297], [4.252, 7.35, 20.093]]}, "structure_after_r2SCAN": {"cell_angstrom": [10.5, 10.5, 29.0], "elements": "O Si Si O O Si Si O O Si O O Si O O O O O Si O O O O O O O O O Si O O Si O O O Si Si O O O Si O O O Si O O Si O O Si Si Si O Si O O O O Si O O Si Si Si O Si Si O O O O O O Hf O Hf Hf O O O O Hf Hf O Hf O O O O O O Hf Hf O O Hf Hf O O Hf O O Hf Hf O O O O Hf Hf O O Hf O O Hf O O O O O Hf O O Hf O Hf O Hf O O O O Hf O O O Hf O O O O Hf O Ge O O O O O O Pm Pm Ge O Pm Pm O Ge O O Ge O O O", "tags": "0111010000010110100011110101010100000000111101111010001110010101110110011122112221212211122212112211221222211112112111221212121112222212112211211111111111111111111111", "positions_angstrom": [[0.079, 10.281, 7.512], [6.011, 3.988, 12.604], [7.032, 5.765, 10.511], [0.901, 3.479, 9.64], [1.404, 2.57, 7.308], [7.018, 3.375, 8.915], [5.028, 10.358, 6.876], [2.867, 2.865, 5.198], [10.083, 4.404, 7.532], [9.795, 4.608, 5.92], [2.537, 8.238, 8.28], [9.985, 3.306, 12.04], [1.362, 2.436, 5.686], [9.005, 8.766, 11.318], [4.616, 0.645, 10.934], [9.0, 10.304, 5.353], [8.489, 5.287, 11.052], [5.268, 10.115, 8.455], [1.043, 3.939, 8.108], [8.203, 4.44, 5.569], [8.574, 9.102, 8.799], [4.436, 8.642, 10.581], [1.902, 2.192, 12.041], [9.764, 0.556, 10.033], [4.459, 1.349, 6.573], [1.172, 6.109, 16.091], [0.972, 0.906, 5.296], [0.733, 8.994, 9.978], [0.024, 10.211, 5.874], [2.338, 4.605, 11.402], [4.045, 9.175, 6.343], [4.676, 2.239, 10.599], [6.815, 3.069, 7.352], [0.403, 8.743, 5.353], [2.076, 5.134, 7.713], [9.358, 0.05, 8.564], [3.682, 5.298, 7.935], [0.218, 3.483, 5.16], [10.279, 6.094, 5.47], [7.656, 1.917, 5.233], [3.855, 8.354, 12.09], [0.224, 10.318, 12.389], [5.952, 5.337, 11.67], [3.314, 2.675, 9.893], [0.621, 7.326, 6.093], [3.866, 5.586, 9.531], [4.87, 2.875, 12.096], [5.253, 9.914, 10.048], [6.774, 9.854, 10.559], [2.228, 7.192, 5.883], [10.245, 9.788, 10.992], [4.264, 2.882, 6.044], [7.805, 0.562, 6.098], [8.265, 0.832, 7.643], [8.65, 3.67, 11.274], [5.892, 2.459, 9.617], [6.687, 4.95, 9.146], [6.435, 10.212, 6.094], [4.238, 3.925, 7.301], [2.754, 5.957, 10.674], [4.31, 6.599, 7.181], [1.433, 6.571, 9.97], [3.308, 7.849, 6.891], [2.023, 3.151, 10.772], [1.144, 7.812, 8.964], [8.374, 3.046, 9.766], [7.058, 3.302, 5.781], [7.857, 8.708, 10.196], [3.292, 6.849, 11.92], [5.545, 3.432, 5.164], [0.199, 7.421, 7.678], [7.407, 3.234, 12.257], [2.072, 4.531, 13.986], [7.075, 4.567, 18.22], [4.586, 4.002, 22.201], [0.704, 4.005, 23.676], [0.486, 9.2, 19.496], [4.0, 9.277, 18.99], [6.001, 5.757, 21.718], [3.472, 5.752, 21.913], [3.146, 0.501, 23.724], [1.503, 7.462, 18.857], [7.249, 2.251, 23.302], [2.654, 6.526, 17.472], [8.723, 5.752, 21.914], [7.25, 9.25, 23.302], [5.671, 2.279, 17.484], [0.656, 0.657, 17.528], [5.866, 9.803, 17.876], [8.395, 7.5, 23.726], [5.955, 4.005, 23.674], [5.998, 2.255, 21.716], [10.747, 5.861, 19.563], [2.001, 9.249, 23.303], [2.37, 2.377, 19.243], [7.123, 7.064, 18.996], [2.0, 5.751, 23.304], [4.587, 7.502, 22.203], [1.283, 7.56, 13.778], [4.114, 1.81, 15.402], [2.0, 2.251, 23.302], [0.704, 0.505, 23.675], [2.044, 3.206, 16.421], [9.837, 4.002, 22.202], [9.836, 7.503, 22.202], [0.704, 7.506, 23.678], [0.75, 2.256, 21.718], [2.768, 10.021, 15.116], [7.595, 1.358, 19.363], [0.329, 4.272, 16.691], [5.564, 5.751, 19.462], [3.473, 9.251, 21.914], [4.786, 3.955, 20.048], [1.142, 9.565, 13.961], [8.396, 0.5, 23.724], [4.381, 5.501, 17.823], [7.802, 2.493, 17.92], [1.578, 4.972, 18.398], [3.145, 7.499, 23.726], [3.472, 2.254, 21.913], [9.815, 7.601, 20.145], [8.722, 9.252, 21.914], [0.726, 3.041, 13.552], [3.146, 4.001, 23.727], [10.211, 9.57, 15.398], [9.836, 0.503, 22.2], [8.308, 1.037, 16.624], [4.277, 2.156, 19.286], [2.265, 9.932, 19.468], [4.585, 0.502, 22.201], [5.954, 0.506, 23.674], [0.751, 5.756, 21.719], [8.722, 2.253, 21.912], [5.954, 7.505, 23.677], [2.198, 1.19, 16.22], [0.75, 9.255, 21.718], [1.104, 1.326, 14.52], [9.329, 9.303, 18.122], [7.251, 5.751, 23.303], [6.001, 9.255, 21.719], [10.033, 3.787, 15.017], [4.757, 0.433, 20.09], [8.396, 4.001, 23.726], [0.457, 2.218, 19.516], [10.134, 3.997, 20.149], [9.66, 10.428, 16.78], [5.723, 4.259, 14.139], [2.774, 9.502, 12.484], [10.091, 0.489, 20.104], [9.54, 5.769, 17.822], [3.712, 0.638, 17.661], [3.714, 8.241, 17.296], [4.345, 4.044, 15.802], [4.286, 0.447, 13.515], [5.259, 0.649, 16.71], [5.727, 10.292, 15.268], [5.337, 8.007, 15.551], [7.451, 9.588, 19.544], [9.819, 2.946, 17.91], [1.999, 6.19, 14.489], [3.577, 6.351, 15.352], [7.056, 7.32, 10.16], [7.818, 6.13, 17.646], [7.085, 6.719, 16.213], [4.949, 8.553, 13.283], [4.588, 7.503, 19.971]]}, "notes_on_the_results": {"known_limit": "Where our DFT code holds a lanthanide's 4f shell in the core, it uses pslibrary's PAW files with an added f projector. That projector was set by agreement with VASP, so a repeat in VASP isn't wholly independent. "}, "run_times": ["melt and quench of 2 cells with the learned potential PET-MAD, 64 runs (166 atoms): 2,229 to 7,440 s each on 4 vCPUs (AMD EPYC, Intel Xeon).", "r²SCAN relaxation in our DFT code, 127 runs (166 atoms): 146 to 2,264 s each on 16 vCPUs (AMD EPYC, Intel Xeon).", "HSE06 single point in our DFT code, 4 runs (166 atoms): 524 to 1,050 s each on 16 vCPUs (AMD EPYC, Intel Xeon)."]}